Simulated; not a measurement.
{"formula": "Ca4Pd2Au5", "space_group": "P2/m", "property": "plasma frequency and Fermi velocity", "method": {"name": "r²SCAN", "program": "The DFT code and BoltzTraP2 26.3.1", "known_error": "In our tests on 28 metals, its plasma frequencies missed the measured ones by 13% in the median and were mostly too high, most of all in the magnets Fe and FeSn, at 1.7 and 2.6 times the measured."}, "notes": ["BoltzTraP2 interpolated the bands from 4692 irreducible k-points. The sums over the Fermi surface are at 300 K, without spin–orbit coupling. The plasma frequency is Drude's, unscreened. All electrons are taken to have one mean free path λ, which isn't calculated. Correlations that make electrons heavier are left out."], "structure": {"cell": {"a": 7.245, "b": 3.972, "c": 8.49, "beta": 94.29}, "sites": [["Ca", "2m", 0.2581, 0, 0.5869], ["Ca", "2m", 0.2868, 0, 0.1297], ["Pd", "2n", 0.4172, 0.5, 0.3577], ["Au", "1b", 0, 0.5, 0], ["Au", "2n", 0.0406, 0.5, 0.3345], ["Au", "2n", 0.3412, 0.5, 0.8653]], "relaxed_in": "r²SCAN", "starting_structure": "a calculated one from the Alexandria database"}, "values": {"plasma_frequency_eV": 4.68, "rms_fermi_velocity_1e5_m_per_s": 7.89, "resistivity_times_mean_free_path_1e-16_ohm_m2": 18.5, "lowest_plasma_frequency_eV": 4.19, "highest_plasma_frequency_eV": 5.15, "resistivity_times_mean_free_path_along_best_axis_1e-16_ohm_m2": 14.6, "resistivity_times_mean_free_path_along_worst_axis_1e-16_ohm_m2": 25.8}, "ground_state": {"method": "r²SCAN", "program": "dft", "energy_above_hull_meV_per_atom": 38, "magnetic_order": "none"}, "notes_on_the_results": {"notes": ["The plasma frequency is 5.15 eV at 21° from [10−1], 4.64 at 12° from [101] and 4.19 along b, with a root mean square of 4.68. On their own k-mesh, these sums have 0.30 states per eV and atom at the Fermi level.", "The resistivity times λ is 14.6 × 10⁻¹⁶ Ω m² at 21° from [10−1], 18.2 at 12° from [101] and 25.8 along b, with a harmonic mean of 18.5."]}, "run_times": {"this_property": ["r²SCAN single point with band energies, 14 runs (11 atoms, 192 k-points): from 12 s (bands at 95 k-points) to 40 s (bands at 938 k-points) on 16 vCPUs (AMD EPYC), summing to 6.6 min.", "BoltzTraP2, band interpolation and Boltzmann transport, 4 runs (11 atoms, 6 bands): from 9 s (95 irreducible k-points) to 17 s (1,730 irreducible k-points) on 4 vCPUs (Intel Xeon), summing to 46 s.", "BoltzTraP2, band interpolation and Boltzmann transport (11 atoms, 6 bands, 4,692 irreducible k-points): 62 s on 32 vCPUs (AMD EPYC).", "Together these used 2.4 vCPU-hours."]}}